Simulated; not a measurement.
{"formula": "CaLu2S4", "space_group": "Pnma", "property": "dielectric response", "method": {"name": "r²SCAN perturbation theory, at 0 K", "program": "dft", "known_error": "In our tests against measurements, in r²SCAN, electronic permittivities of main-group and closed-shell compounds were typically 4% too high (65 crystals), and static ones under 20 were 4% off (85, mostly measured at room temperature)."}, "notes": ["The indices and the reflectance, at normal incidence, hold well below the gap and above the vibrations, and the polarisability is by Clausius and Mossotti's relation. A single permittivity is a mean over directions, and the single index and the reflectance follow from the mean electronic permittivity. The principal indices are listed lowest first, and the birefringence is their spread.", "Tensors have x along a and y in the plane of a and b, and a Born tensor is that of the atom at its site's listed position, with a row for each direction of the field. An element's sites are numbered in the structure's order.", "The listed frequencies are harmonic, at Γ and transverse, with each degenerate set given once. Stability away from Γ wasn't calculated.", "The remaining notes are on the crystal's structure and ground state.", "The gap in r²SCAN is typically 20 to 30% too narrow, by our tests."], "caution": "Some of these results are doubtful; see the notes after them.", "values": {"static_permittivity": 14.6, "electronic_permittivity": 5.69, "ionic_permittivity": 8.87, "refractive_index": 2.39, "principal_refractive_indices": [2.321, 2.394, 2.44], "birefringence": 0.119, "reflectance_below_the_gap": 0.168, "electronic_polarisability_Å3_per_formula_unit": 23.0, "static_permittivity_tensor": [[14.4, 0, 0], [0, 15.3, 0], [0, 0, 14.0]], "electronic_permittivity_tensor": [[5.73, 0, 0], [0, 5.95, 0], [0, 0, 5.39]], "born_charges_e": [{"site": "Ca", "mean": 2.69, "tensor": [[2.73, 0, -0.14], [0, 2.53, 0], [-0.12, 0, 2.82]]}, {"site": "Lu1", "mean": 3.66, "tensor": [[3.53, 0, -0.52], [0, 4.21, 0], [-0.5, 0, 3.26]]}, {"site": "Lu2", "mean": 3.62, "tensor": [[3.83, 0, 0.57], [0, 4.09, 0], [0.55, 0, 2.93]]}, {"site": "S1", "mean": -2.53, "tensor": [[-2.6, 0, 0.48], [0, -3.02, 0], [0.3, 0, -1.97]]}, {"site": "S2", "mean": -2.45, "tensor": [[-2.59, 0, -0.02], [0, -2.78, 0], [-0.1, 0, -1.99]]}, {"site": "S3", "mean": -2.46, "tensor": [[-2.37, 0, 0.02], [0, -2.72, 0], [0.03, 0, -2.29]]}, {"site": "S4", "mean": -2.53, "tensor": [[-2.53, 0, 0.3], [0, -2.3, 0], [0.36, 0, -2.76]]}], "infrared_active_frequencies_cm-1": [56, 64, 68, 75, 83, 108, 108, 126, 135, 135, 170, 177, 192, 193, 195, 201, 204, 211, 222, 229, 237, 238, 242, 243, 248, 270, 288, 299, 300, 304, 318, 331], "permittivity_that_each_adds": [0.01, 0.0, 0.01, 0.04, 0.0, 0.02, 0.0, 0.12, 0.02, 0.02, 1.94, 0.36, 0.5, 0.09, 0.3, 2.31, 1.65, 0.05, 0.42, 0.04, 0.0, 0.5, 0.12, 0.12, 0.04, 0.09, 0.0, 0.05, 0.0, 0.01, 0.04, 0.0], "other_optical_frequencies_cm-1": [40, 53, 54, 58, 64, 64, 64, 67, 74, 75, 83, 95, 114, 126, 127, 134, 135, 159, 171, 182, 183, 193, 194, 197, 200, 202, 207, 209, 211, 215, 216, 216, 236, 237, 237, 238, 241, 247, 249, 250, 257, 263, 269, 270, 309, 314, 316, 321, 325], "highest_polar_longitudinal_frequency_cm-1": 342}, "structure": {"cell": {"a": 12.756, "b": 3.824, "c": 12.949}, "sites": [["Ca", "4c", 0.1309, 0.25, 0.0841], ["Lu", "4c", 0.3522, 0.25, 0.2983], ["Lu", "4c", 0.3934, 0.25, 0.9179], ["S", "4c", 0.0317, 0.25, 0.8815], ["S", "4c", 0.2414, 0.25, 0.4739], ["S", "4c", 0.2833, 0.25, 0.7393], ["S", "4c", 0.4661, 0.25, 0.1186]], "relaxed_in": "r²SCAN", "starting_structure": "a measured one from the Crystallography Open Database"}, "ground_state": {"method": "r²SCAN", "program": "dft", "energy_above_hull_meV_per_atom": 0, "magnetic_order": "none"}, "notes_on_the_results": {"notes": ["The k-mesh may be coarse for the vibrations. It wasn't refined further, since a small error in their forces would change the static permittivity by under 4%.", "Of the 8.87 that the ions add to the mean permittivity, 2.31 comes from the vibration at 201 cm⁻¹ (kinetic energy 77% S and 14% Lu), 1.94 from that at 170 cm⁻¹ (61% S and 32% Ca) and 1.65 from that at 204 cm⁻¹ (62% S, 22% Lu and 15% Ca). The lowest vibration that adds 0.1 or more is at 126 cm⁻¹ (68% Ca, 21% Lu and 10% S), and adds 0.12. The polar vibrations' mean frequency, weighted by what each adds and taken over inverse squares, is 193 cm⁻¹. That leaves out those under 126 cm⁻¹, which together add only 0.08.", "The lowest optical vibration's kinetic energy is 77% Lu and 20% S, and the highest one's 81% S and 11% Ca.", "The structure's symmetry forbids piezoelectricity.", "The remaining notes are on the crystal's structure and ground state.", "Learned potentials relaxed some other structures of this formula and put them higher, and DFT didn't calculate them, so one may still be lower."]}, "run_times": {"this_property": ["r²SCAN DFPT Γ-point phonons, permittivity and Born charges with their ground state (28 atoms, 32 k-points, further k-points of its own for the field's response): 2.0 min on 16 vCPUs (AMD EPYC)."]}}